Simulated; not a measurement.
{"formula": "KBiSnBr6", "space_group": "P4_2nm", "property": "Bader charges", "method": {"name": "r²SCAN+rVV10, with Bader's analysis of the density", "program": "our DFT code", "known_error": "In our tests on over 100 crystals, our DFT code's and VASP's mean charges of an element differed by 0.01 e in the median, and by about 0.3 e at most, in perchlorates, where our DFT code's match a calculation with all the electrons."}, "notes": ["A Bader charge is not an oxidation state: in a salt it's usually smaller, and in an alloy it also counts how the atoms share the space.", "Our own script averages the atoms' charges, and gives any maximum of the density on a bond between two like atoms of a non-metal or metalloid to those atoms.", "The values leave out spin–orbit coupling.", "The remaining notes are on the crystal's structure and ground state.", "Without spin–orbit coupling, the gap in r²SCAN+rVV10 of a compound of Pb, Bi or Po can be far wider than the real one, as it is in PbTe and Bi₂Te₃.", "With spin–orbit coupling a gap in r²SCAN+rVV10 is usually too narrow, so it needn't be nearer the real one than the gap without."], "values": {"mean_charges_e": {"K": 0.84, "Bi": 1.54, "Sn": 1.24, "Br": -0.6}, "mean_basin_volumes_Å3": {"K": 21.3, "Bi": 22.3, "Sn": 23.6, "Br": 42.5}}, "structure": {"cell": {"a": 7.101, "c": 13.308}, "sites": [["K", "2a", 0, 0, 0], ["Bi", "2a", 0, 0, 0.3334], ["Sn", "2a", 0, 0, 0.6685], ["Br", "4c", 0.1856, 0.1856, 0.4993], ["Br", "4c", 0.2053, 0.2053, 0.184], ["Br", "4c", 0.2158, 0.2158, 0.8235]], "relaxed_in": "r²SCAN+rVV10", "starting_structure": "a calculated one from the Alexandria database"}, "ground_state": {"method": "r²SCAN+rVV10", "program": "our DFT code", "energy_above_hull_meV_per_atom": 62, "magnetic_order": "none"}, "notes_on_the_results": {"notes": ["The basins leave out 4% of the cell, where the density is under 0.001 electrons per bohr³."]}, "run_times": {"this_property": ["Our DFT code, r²SCAN+rVV10 single point with Bader charges (18 atoms, 64 k-points): 82 s on 4 vCPUs (Intel Xeon)."]}}